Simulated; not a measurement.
{"formula": "Na6MnS4", "space_group": "P6_3mc", "property": "band gap and magnetic moments under pressure", "method": {"name": "r²SCAN, from cells of slightly less and more volume with the shape and atoms relaxed, at 0 K", "program": "dft", "known_error": "In our tests of r²SCAN on nine mostly stiff crystals without moments, the gap's dE/d ln V was on average 1.0 eV from the measured one and its dE/dP 7 meV per GPa, though a soft crystal's error per GPa can be many times that, and those tests say nothing of a magnet's slopes."}, "notes": ["The remaining notes are on the crystal's structure and ground state.", "r²SCAN can choose the wrong magnetic order, or give one to a crystal that really has none."], "caution": "The crystal's structure or ground state is in some doubt; see the notes after the results.", "values": {"gap_slope_with_pressure_meV_per_GPa": 68.4, "gap_slope_with_log_volume_eV": -2.26, "least_direct_gap_slope_with_log_volume_eV": -2.26, "log_moment_slope_with_log_volume": 0.01, "hydrostatic_bulk_modulus_GPa": 33.0}, "structure": {"cell": {"a": 8.956, "c": 6.919}, "sites": [["Na", "6c", 0.1464, 0.8536, 0], ["Na", "6c", 0.4679, 0.5321, 0.3312], ["Mn", "2b", "1/3", "2/3", 0.7137], ["S", "2b", "1/3", "2/3", 0.0617], ["S", "6c", 0.1862, 0.8138, 0.6049]], "relaxed_in": "r²SCAN", "starting_structure": "a measured one from the Crystallography Open Database"}, "ground_state": {"method": "r²SCAN", "program": "dft", "energy_above_hull_meV_per_atom": 0, "band_gap_eV": 2.35, "magnetic_order": "antiferromagnetic"}, "notes_on_the_results": {"notes": ["With 2% less and more volume (steps of 0.02 in ln V), and the shape and atoms relaxed, in the same magnetic order, the pressure changes by +0.69 and −0.63 GPa, which is a bulk modulus of 33.0 GPa. Each 1% of volume changes a by 0.29% and c by 0.41%.", "The r²SCAN gap changes by +46 meV when squeezed and by −44 meV when stretched, so dE/d ln V is −2.26 eV and dE/dP is 68.4 meV per GPa.", "The gap stays direct, so the least direct gap has nearly the same slope.", "The integral of the spin density's size, which is 0.46 μB per atom, changes by −0.03% when squeezed and by +0.03% when stretched, so d ln m/d ln V is 0.01.", "The remaining notes are on the crystal's structure and ground state.", "Learned potentials relaxed some other structures of this formula and put them higher, and DFT didn't calculate them, so one may still be lower.", "Without a U, the gap in r²SCAN of a compound with moments on an open d shell can be several times too narrow."]}, "run_times": {"this_property": ["r²SCAN relaxation in a fixed cell, 9 runs (44 atoms, 45 k-points, spin-polarised): from 1.8 min (2 steps) to 4.2 min (4 steps) on 16 vCPUs (AMD EPYC), summing to 28 min.", "r²SCAN single point with band energies, 3 runs (44 atoms, 45 k-points, bands at 31 k-points, spin-polarised): 1.9 to 2.4 min each on 16 vCPUs (AMD EPYC), summing to 6.4 min.", "Together these used 9.1 vCPU-hours."]}}